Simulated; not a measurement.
{"formula": "BaAl2O4", "space_group": "P6_3", "property": "point defect", "of": {"defect": "Cl on O's site", "site": ["O", "6c", 0.1818, 0.6846, 0.7439]}, "method": {"name": "DD-RSH-CAM supercell at one k-point, with the atoms held where r²SCAN left them after a search in PBEsol, and corrected for its size", "program": "VASP 6.6.1, with our DFT code for the band gap and the permittivities, and pydefect 0.10.1 for the correction", "known_error": "Seventeen donors' levels were 0.19 eV from measured ones on average, but the six deeper than 0.1 eV were 0.4 off and the worst 1.7."}, "notes": ["VASP then ran DD-RSH-CAM on four of the defect's structures and on the perfect cell, with the atoms held. Those are the states that were stable in r²SCAN or might become so, and the hybrid hasn't tested any other charge. The valence-band top is the perfect cell's highest level, moved by r²SCAN's step from its k-point to the true top, and the gap of 8.0 eV is DD-RSH-CAM's by our DFT code. DD-RSH-CAM's share of exact exchange falls from 100% at short range to 35% at long range, which is the inverse of the crystal's electronic permittivity, and is half way between at 0.4 Å.", "In our tests on nine oxides of Zn, Cd or main-group metals, DD-RSH-CAM's gap was always wider than the measured one, by 0.7 eV on average. So this gap may be too wide, and levels may lie nearer one edge or both than is given.", "The remaining notes are on the crystal's structure and ground state.", "The gap in r²SCAN is typically 20 to 30% too narrow, by our tests."], "caution": "Some of these results are doubtful; see the notes after them.", "structure": {"cell": {"a": 10.458, "c": 8.789}, "sites": [["Ba", "2a", 0, 0, 0], ["Ba", "6c", 0.0077, 0.5009, 0.0121], ["Al", "2b", "1/3", "2/3", 0.2018], ["Al", "2b", "1/3", "2/3", 0.8009], ["Al", "6c", 0.1539, 0.3281, 0.7048], ["Al", "6c", 0.1552, 0.3311, 0.3181], ["O", "2b", "1/3", "2/3", 1.0013], ["O", "6c", -0.0031, 0.8197, 0.7342], ["O", "6c", -0.0004, 0.3136, 0.8006], ["O", "6c", 0.1112, 0.3212, 0.5114], ["O", "6c", 0.1818, 0.6846, 0.7439], ["O", "6c", 0.1792, 0.5009, 0.2565]], "relaxed_in": "r²SCAN", "starting_structure": "a measured one from the Crystallography Open Database"}, "values": {"host_band_gap_eV": 8.04, "stable_charges": [1, -1], "transition_levels": [{"charges": "+1/-1", "above_valence_band_eV": 6.34, "below_conduction_band_eV": 1.7}]}, "ground_state": {"method": "r²SCAN", "program": "our DFT code", "energy_above_hull_meV_per_atom": 0, "magnetic_order": "none"}, "notes_on_the_results": {"notes": ["Charges from +1 to −1 were calculated, in a supercell of 112 atoms whose images lie 10.5 Å apart. There, at one mean-value k-point, away from Γ, VASP relaxed eleven defect structures with PBEsol, and then, with r²SCAN, the best at each charge that the defect held. A relaxation stops, often at its first step in the second functional, once it is predicted to gain under 4 meV more in the first or 8 meV in the second, and that gain is counted. One that runs out of steps may have up to 50 meV left. The size correction (after Kumagai and Oba) uses a static permittivity of 10.6 to 10.8 by axis. Of three sites it is on the one that is lowest at a charge of +1, by 0.21 and 0.60 eV in PBEsol. Its other charges were started only there, and on another site its levels may differ. Of the six sites that O has, only three were calculated.", "As the Fermi level rises through the gap, the defect's charge goes from +1 to −1. (+1/−1) lies 6.34 eV above the valence-band top and 1.70 eV below the conduction-band bottom. It takes more than one electron at once (negative U), and there the charge 0 lies 0.80 eV higher.", "Counting from the valence-band top, the study from r²SCAN's energies, in HSE06's gap of 5.8 eV, has (+1/−1) at 4.59 eV. That puts (+1/−1) 1.21 eV below HSE06's conduction-band bottom.", "At a charge of +1, it has 2 Al at 2.27 Å and 2 Ba at 3.14 Å, where O had 2 Al at 1.76 Å and 2 Ba at 2.83 to 3.01 Å. At a charge of −1, it has 2 Al at 2.66 to 2.69 Å, 8 O at 2.92 to 3.14 Å and 3 Ba at 3.08 to 3.12 Å, where O had 2 Al at 1.76 Å, 1 Ba at 2.83 Å and 3 O at 2.86 to 2.92 Å (of which 1 Al is now 3.47 Å away), and lies 2.7 Å off the site.", "At a charge of −1 it has moved so far that it is really an interstitial beside a vacancy. Only the nearest neighbours are listed, so longer bonds may be left out."]}, "run_times": {"this_property": ["Our DFT code, r²SCAN DFPT permittivity and Born charges with their ground state (56 atoms, 3×3×3 k-mesh, further k-points of its own for the field's response): 88 s on 16 vCPUs (AMD EPYC).", "Our DFT code, RPA@r²SCAN dielectric matrix at one q-point with its ground state (56 atoms, 1 k-point, 3,473 empty bands, 100 eV screening cutoff): 4.2 min on 16 vCPUs (AMD EPYC).", "Our DFT code, DD-RSH-CAM single point (56 atoms, 12 k-points): 2.4 min on 32 vCPUs (AMD EPYC).", "Our DFT code, DD-RSH-CAM's screened stand-in single point with band energies (56 atoms, 12 k-points, bands at 1 k-point): 2.8 min on 32 vCPUs (AMD EPYC).", "Our DFT code, r²SCAN single point (56 atoms, 3×3×3 k-mesh): 14 s on 16 vCPUs (AMD EPYC).", "Our DFT code, HSE06 single point with band energies (56 atoms, 12 k-points, bands at 1 k-point): 3.6 min on 32 vCPUs (AMD EPYC).", "Our DFT code, r²SCAN single point with band energies (56 atoms, 36 k-points, bands at 4 k-points): 24 s on 16 vCPUs (AMD EPYC).", "Our DFT code, r²SCAN DFPT Γ-point phonons, permittivity and Born charges with their ground state (56 atoms, 3×3×3 k-mesh, further k-points of its own for the field's response): 6.1 min on 16 vCPUs (AMD EPYC).", "pydefect, finite-size charge corrections, 17 runs: 2 to 11 s each on 4 vCPUs, summing to 58 s.", "Its runs, timed or not, include those on the perfect crystal, and the semilocal search for the defect's structures."]}}